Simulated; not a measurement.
{"formula": "C14H17NO2", "space_group": "P2_1", "property": "Bader charges", "method": {"name": "r²SCAN+rVV10, with Bader's analysis of the density", "program": "our DFT code", "known_error": "In our tests on over 100 crystals, our DFT code's and VASP's mean charges of an element differed by 0.01 e in the median, and by about 0.3 e at most, in perchlorates, where our DFT code's match a calculation with all the electrons."}, "notes": ["Sites are numbered by element in the order of the structure's list, and are given only where an element's atoms differ by 0.05 e or more.", "A Bader charge is not an oxidation state: in a salt it's usually smaller, and in an alloy it also counts how the atoms share the space.", "Our own script averages the atoms' charges, and gives any maximum of the density on a bond between two like atoms of a non-metal or metalloid to those atoms.", "The remaining notes are on the crystal's structure and ground state.", "In a crystal of molecules, the gap in r²SCAN+rVV10 was typically 35 to 45% narrower than by G₀W₀ in our tests."], "structure": {"cell": {"a": 7.61, "b": 7.831, "c": 9.927, "beta": 109.87}, "sites": [["C", "2a", -0.0007, 0, 0.3643], ["C", "2a", 0.0189, 0.5457, 0.7891], ["C", "2a", 0.0275, 0.8683, 0.785], ["C", "2a", 0.1458, 0.7055, 0.8222], ["C", "2a", 0.1748, 0.5731, 0.6169], ["C", "2a", 0.2014, 0.7056, 0.0854], ["C", "2a", 0.2774, 0.7126, 0.9757], ["C", "2a", 0.3137, 0.7161, 0.2282], ["C", "2a", 0.4196, 0.7903, 0.7521], ["C", "2a", 0.4181, 0.2432, 0.8454], ["C", "2a", 0.4411, 0.2331, 0.1045], ["C", "2a", 0.4709, 0.7295, 0.0103], ["C", "2a", 0.4943, 0.237, 0.7368], ["C", "2a", 0.5027, 0.7964, 0.6327], ["H", "2a", 0.009, 0.8633, 0.3877], ["H", "2a", 0.0519, 0.3827, 0.1425], ["H", "2a", 0.0699, 0.3641, 0.3248], ["H", "2a", 0.0514, 0.6901, 0.0577], ["H", "2a", 0.0879, 0.4434, 0.8627], ["H", "2a", 0.1159, 0.0709, 0.1993], ["H", "2a", 0.122, 0.0609, 0.4415], ["H", "2a", 0.1156, 0.9815, 0.7969], ["H", "2a", 0.2528, 0.7061, 0.3121], ["H", "2a", 0.2682, 0.2577, 0.8184], ["H", "2a", 0.3219, 0.3208, 0.0735], ["H", "2a", 0.3778, 0.9217, 0.7643], ["H", "2a", 0.3957, 0.8406, 0.5337], ["H", "2a", 0.3887, 0.1059, 0.1178], ["H", "2a", 0.3867, 0.3923, 0.3367], ["H", "2a", 0.4054, 0.2459, 0.6255], ["H", "2a", 0.4762, 0.5668, 0.5682], ["O", "2a", 0.2325, 0.5358, 0.5182], ["O", "2a", 0.4159, 0.1414, 0.3893], ["N", "2a", 0.2519, 0.6853, 0.7234]], "relaxed_in": "r²SCAN+rVV10", "starting_structure": "a measured one from the Crystallography Open Database"}, "values": {"mean_charges_e": {"C": 0.18, "H": 0.07, "O": -1.22, "N": -1.27}, "charges_of_unlike_sites_e": {"C1": -0.02, "C2": 0.01, "C3": -0.04, "C4": 0.38, "C5": 1.51, "C6": -0.06, "C7": -0.05, "C8": -0.04, "C9": 0.36, "C10": -0.06, "C11": 0.01, "C12": -0.02, "C13": -0.04, "C14": 0.55, "H1": 0.04, "H2": 0.01, "H3": 0.07, "H4": 0.03, "H5": 0.0, "H6": 0.06, "H7": 0.07, "H8": 0.0, "H9": 0.07, "H10": 0.02, "H11": 0.01, "H12": 0.04, "H13": 0.02, "H14": 0.05, "H15": 0.05, "H16": 0.08, "H17": 0.61, "O1": -1.27, "O2": -1.18}, "mean_basin_volumes_Å3": {"C": 8.9, "H": 6.3, "O": 16.5, "N": 11.0}}, "ground_state": {"method": "r²SCAN+rVV10", "program": "our DFT code", "energy_above_hull_meV_per_atom": 131, "magnetic_order": "none"}, "run_times": {"this_property": ["Our DFT code, r²SCAN+rVV10 single point with Bader charges (68 atoms, 72 k-points): 35 s on 16 vCPUs (AMD EPYC)."]}}